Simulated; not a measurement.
{"formula": "TlAgS", "space_group": "Pnma", "property": "surface energy and band edges", "of": {"face": "(1 0 0)", "termination": "half a plane of Tl, with S at 1.81 Å beneath it as cut"}, "method": {"name": "r²SCAN on a slab, with HSE06 for the band edges that are marked so", "program": "dft", "known_error": "In our tests on ten faces, ionisation energies were on average 0.4 eV off in HSE06 and 0.8 in r²SCAN, and up to 1.1 and 1.7 too low (MgO), and seven faces' affinities 0.3 and 0.4 eV off on average, and up to 0.9 and 1.2; the surface energy is untested."}, "notes": ["The cut leaves half of one plane on each side, and a face that ends in a whole plane can have very different values.", "The cut breaks 6.3 Tl–S (3.15 Å) bonds per nm², besides 19.0 Tl–Ag (3.25 to 3.40 Å) and 12.7 Tl–S (3.70 Å) contacts, for the two new faces together.", "The slab is bare and stoichiometric. A learned potential (PET-OMat) chose its cut and starting positions, from which r²SCAN relaxed it, with its middle held. A reconstruction may have been missed.", "The remaining notes are on the crystal's structure and ground state.", "r²SCAN puts Cu's and Ag's filled d levels too high, so such a compound's gap is typically 0.6 to 1.1 eV too narrow, and can close."], "caution": "The crystal's structure or ground state is in some doubt; see the notes after the results.", "structure": {"cell": {"a": 9.235, "b": 4.4, "c": 7.181}, "sites": [["Tl", "4c", -0.0011, 0.25, 0.2279], ["Ag", "4c", 0.2349, 0.25, 0.5721], ["S", "4c", 0.3053, 0.25, 0.9105]], "relaxed_in": "r²SCAN", "starting_structure": "a calculated one from the Materials Project", "slab": {"atoms": 36, "thickness_A": 27.7, "surface_cell": {"a": 4.4, "b": 7.18, "gamma": 90.0}}}, "values": {"surface_energy_J_per_m2": 0.22, "ionisation_energy_eV": 3.88, "electron_affinity_eV": 3.23, "ionisation_energy_hse06_eV": 4.15, "electron_affinity_hse06_eV": 3.08, "gap_at_face_eV": 0.65, "tensile_surface_stress_averaged_over_directions_N_per_m": 0.2, "outer_atoms_move_out_from_slab_middle_A": {"Tl": -0.42}}, "ground_state": {"method": "r²SCAN", "program": "dft", "energy_above_hull_meV_per_atom": 13, "magnetic_order": "none"}, "notes_on_the_results": {"notes": ["The values leave out spin–orbit coupling, which takes the crystal's gap from 0.65 to 0.56 eV, and can move both band edges.", "The remaining notes are on the crystal's structure and ground state.", "The crystal's relaxation moved far from the starting structure."]}, "run_times": {"this_property": ["The learned potential PET-OMat, first guess at the structure, which DFT may not use (12 atoms): 13 s on 4 vCPUs (AMD EPYC).", "The learned potential PET-OMat, screening and relaxations of candidate slabs, 3 runs (at most 128 atoms): from 35 s (1 face) to 5.8 min (13 faces) on 16 vCPUs, summing to 7.9 min.", "r²SCAN relaxation in a fixed cell, 6 runs (cell with vacuum): from 27 s (36 atoms, 12 k-points, 5 steps) to 44 s (24 atoms, 12 k-points, 7 steps) on 16 vCPUs, summing to 3.5 min.", "r²SCAN single point, 6 runs (cell with vacuum): from 12 s (24 atoms, 21 k-points) to 26 s (36 atoms, 28 k-points) on 16 vCPUs, summing to 1.9 min.", "r²SCAN single point, 6 runs: from 22 s (12 atoms, 126 k-points) to 46 s (24 atoms, 8 k-points, cell with vacuum) on 4 vCPUs (Intel Xeon), summing to 3.1 min.", "r²SCAN single point with band energies, 3 runs (36 atoms, cell with vacuum): from 27 s (28 k-points, bands at 21 k-points) to 56 s (28 k-points, bands at 26 k-points) on 16 vCPUs, summing to 2.0 min.", "r²SCAN single point with band energies, 2 runs (12 atoms, 72 k-points, bands at 1 k-point): 17 s each on 4 vCPUs (Intel Xeon).", "HSE06 single point with band energies (12 atoms, 72 k-points, bands at 3 k-points): 46 s on 16 vCPUs (Intel Xeon).", "HSE06 single point (12 atoms, 72 k-points): 2.0 min on 16 vCPUs (AMD EPYC).", "HSE06 single point, 3 runs (24 atoms, cell with vacuum): from 79 s (8 k-points) to 1.9 min (12 k-points) on 16 vCPUs (Intel Xeon), summing to 4.7 min.", "Together these used 6.3 vCPU-hours.", "These runs were for 3 cuts of its faces together."]}}